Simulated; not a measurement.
{"formula": "Y4AuSe2S", "space_group": "P2/m", "property": "relaxed structure and formation energy", "method": {"name": "r²SCAN", "program": "our DFT code", "known_error": "On compounds other than oxides and halides in our tests, it missed measured formation enthalpies by 0.06 eV per atom and volumes by 1.6% on average. Its competing phases and elements may have used any of our builds. Put on one zero, their energies agreed within 0.13 meV per atom in nine of ten, but about one magnetic run in fifty ended in another state."}, "notes": ["A learned potential took the relaxation's first steps, and DFT finished it. No distortion of lower symmetry was looked for, except any that an order of spins or orbitals brings, so the crystal may be unstable against one.", "The values with spin–orbit coupling rest on a further run, with no atom moved. All the others leave it out. In our tests on six compounds, our DFT code and VASP differed by 0.01 eV per atom on average in the coupling's effect on the formation energy.", "The hull is built from a list of measured and predicted phases of these elements, in the same method. Most of those were relaxed by a learned potential and then loosely by DFT, which in a few left the potential's cell as it was.", "In our tests the cohesive energies of 22 transition metals missed by 0.4 eV per atom on average, and a compound carries its elements' errors in proportion.", "The states at the Fermi level are averaged over about 0.1 eV.", "A label such as Y1 counts that element's sites, in the structure's order.", "The formation energy is relative to hcp Y (ferromagnetic in r²SCAN, unlike the real metal; the moments lower that metal by about 40 meV per Y atom), fcc Au, trigonal Se and orthorhombic S₈.", "Our list of phases has no other structure of this formula, so none was compared."], "structure": {"cell": {"a": 7.128, "b": 3.986, "c": 7.139, "beta": 108.79}, "sites": [["Y", "2m", 0.2383, 0, 0.7441], ["Y", "2n", 0.2399, 0.5, 0.2474], ["Au", "1a", 0, 0, 0], ["Se", "1e", 0.5, 0.5, 0], ["Se", "1g", 0.5, 0, 0.5], ["S", "1f", 0, 0.5, 0.5]], "relaxed_in": "r²SCAN", "before_relaxation": {"source": "a calculated one from the Alexandria database", "space_group": "P2/m", "cell": {"a": 7.132, "b": 3.997, "c": 7.155, "beta": 108.72}, "sites": [["Y", "2m", 0.2394, 0, 0.74], ["Y", "2n", 0.2437, 0.5, 0.2519], ["Au", "1a", 0, 0, 0], ["Se", "1e", 0.5, 0.5, 0], ["Se", "1g", 0.5, 0, 0.5], ["S", "1f", 0, 0.5, 0.5]]}}, "values": {"formation_energy_eV_per_atom": -1.804, "energy_above_hull_meV_per_atom": 30, "cohesive_energy_eV_per_atom": 5.29, "band_gap_eV": 0.0, "states_at_fermi_level_per_eV_per_atom": 0.54, "unenhanced_sommerfeld_coefficient_mJ_per_K2_per_mol_of_atoms": 1.27, "density_g_per_cm3": 6.42, "volume_Å3_per_atom": 24.0, "magnetic_order": "none", "formation_energy_with_spin_orbit_eV_per_atom": -1.823, "band_gap_with_spin_orbit_eV": 0.0, "states_at_fermi_level_with_spin_orbit_per_eV_per_atom": 0.5, "dimensions_of_bonding": 3, "is_polar": false, "nearest_neighbours_Å": {"Y–S": 2.83, "Y–Au": 2.84, "Y–Se": 2.92}, "neighbours": {"Y1": "2 S at 2.83 Å, 1 Au at 2.87 Å and 3 Se at 2.93 Å", "Y2": "2 Au at 2.84 Å, 1 S at 2.86 Å and 3 Se (2 at 2.92 and 1 at 2.94 Å)", "Au": "6 Y (4 at 2.84 and 2 at 2.87 Å) [octahedron]", "Se1": "6 Y (4 at 2.93 and 2 at 2.94 Å)", "Se2": "6 Y (4 at 2.92 and 2 at 2.93 Å)", "S": "6 Y (4 at 2.83 and 2 at 2.86 Å)"}, "shortest_distances_of_other_pairs_Å": {"Y–Y": 3.97, "Au–Au": 3.99}, "lowest_mixture_of_other_formulas": [{"formula": "Y6AuSe5", "space_group": "C2/m", "share_of_atoms": 0.6, "formation_energy_eV_per_atom": -1.874, "structure_is_from": "Alexandria"}, {"formula": "YS", "space_group": "Fm-3m", "share_of_atoms": 0.25, "formation_energy_eV_per_atom": -2.264, "structure_is_from": "the Materials Project"}, {"formula": "YAu", "space_group": "Cmcm", "share_of_atoms": 0.15, "formation_energy_eV_per_atom": -0.957, "structure_is_from": "the Materials Project"}], "energy_above_that_mixture_meV_per_atom": 30}, "notes_on_the_results": {"notes": ["Through its 3 Se and 2 S, Y1 shares edges with 8 Y, and corners with 9 Y (Y–S/Se–Y 89 to 180°). Through its 3 Se and 1 S, Y2 shares edges with 5 Y, and corners with 10 Y (Y–S/Se–Y 86 to 180°). That count leaves out Au.", "No lower state came from starting with parallel or opposed spins. The first, coarse run had moments, which died in the relaxation."]}, "run_times": {"relaxation_and_ground_state": ["The learned potential PET-MAD, first guess at the structure, which DFT may not use (8 atoms): 9 s on 4 vCPUs (Intel Xeon).", "Our DFT code, r²SCAN single point, 10 runs (8 atoms): from 11 s to 35 s (both of those: 168 k-points, spin-polarised, light settings) on 4 vCPUs (AMD EPYC), summing to 3.3 min.", "Our DFT code, r²SCAN single point, 3 runs: from 8 s (8 atoms, 432 k-points) to 21 s (16 atoms, 90 k-points, spin-polarised, light settings) on 16 vCPUs (AMD EPYC), summing to 49 s.", "Our DFT code, r²SCAN relaxation, 2 runs (8 atoms, 224 k-points, spin-polarised, 5 steps): 20 to 22 s each on 16 vCPUs (AMD EPYC).", "Our DFT code, r²SCAN single point with band energies (8 atoms, 240 k-points, bands at 324 k-points): 13 s on 16 vCPUs (AMD EPYC).", "Our DFT code, r²SCAN single point with density of states (8 atoms, 96 k-points, 768-point k-mesh for the density of states): 9 s on 16 vCPUs (AMD EPYC).", "Our DFT code, r²SCAN+SOC single point with density of states (8 atoms, 96 k-points, 768-point k-mesh for the density of states): 29 s on 16 vCPUs (AMD EPYC).", "Together these used 52 vCPU-minutes."]}}